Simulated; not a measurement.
{"series": "β-Hydride elimination from NiPr2 in MCl2(NiPr2), in the gas", "what_changes": "the central atom, M", "about": "These values are gathered from the members' own records, and the series may have further members that aren't given here. A pair of members is compared in the methods that have both. The methods disagree on it if two put it in opposite orders, each by more than any stated margin, and it's otherwise too close to tell if one is within that margin. Signs are counted likewise. A percentage is null where the mean size is within the margin. Agreement between methods doesn't show that they're right.", "quantities": [{"quantity": "the reaction's enthalpy at 298 K, in kJ/mol", "methods_and_checks": ["Single points, in Gaussian bases, on PBE0-D3(BJ) structures, with shared vibrational and spin–orbit terms. CCSD(T) is in a triple-zeta basis, with MP2's correction to quadruple zeta. A member may never have been made. The check that follows covers only the members that are marked as within it. On 16 measured enthalpies of reductive elimination (of H2, CH4, SiH4 or a halogen, mostly from groups 13 and 14), ωB97M-V is off by a mean of 11 kJ/mol (3.7%), and passes the marks that were set beforehand."], "members": [{"member": "BCl2(NiPr2)", "ωB97M-V": 194.5, "PBE0-D3(BJ)": 199.4, "r²SCAN-D4": 188.3, "ωB97M(2)": 195.1, "CCSD(T)": 192.7}, {"member": "AlCl2(NiPr2)", "ωB97M-V": 155.2, "PBE0-D3(BJ)": 159.8, "r²SCAN-D4": 153.3, "ωB97M(2)": 155.1, "CCSD(T)": 155.3}, {"member": "GaCl2(NiPr2)", "ωB97M-V": 104.4, "PBE0-D3(BJ)": 110.6, "r²SCAN-D4": 102.4, "ωB97M(2)": 110.6, "CCSD(T)": 112.5}, {"member": "InCl2(NiPr2)", "ωB97M-V": 73.9, "PBE0-D3(BJ)": 79.6, "r²SCAN-D4": 72.8, "ωB97M(2)": 80.5, "CCSD(T)": 81.1}], "agreement": {"margin": 4.0, "all methods": {"on_each_member's_sign": {"agree": 4, "disagree": 0}, "on_each_pair's_order": {"agree": 6, "disagree": 0}}, "PBE0-D3(BJ) against ωB97M-V": {"on_each_member's_sign": {"agree": 4, "disagree": 0}, "on_each_pair's_order": {"agree": 6, "disagree": 0}, "mean_difference": 5.35, "mean_absolute_difference_as_percent_of_the_mean_size": 4.1, "mean_absolute_difference_in_changes_between_members_as_percent_of_their_mean_size": 1.4}, "r²SCAN-D4 against ωB97M-V": {"on_each_member's_sign": {"agree": 4, "disagree": 0}, "on_each_pair's_order": {"agree": 6, "disagree": 0}, "mean_difference": -2.8, "mean_absolute_difference_as_percent_of_the_mean_size": 2.1, "mean_absolute_difference_in_changes_between_members_as_percent_of_their_mean_size": 3.7}, "ωB97M(2) against ωB97M-V": {"on_each_member's_sign": {"agree": 4, "disagree": 0}, "on_each_pair's_order": {"agree": 6, "disagree": 0}, "mean_difference": 3.32, "mean_absolute_difference_as_percent_of_the_mean_size": 2.6, "mean_absolute_difference_in_changes_between_members_as_percent_of_their_mean_size": 6.2}, "CCSD(T) against ωB97M-V": {"on_each_member's_sign": {"agree": 4, "disagree": 0}, "on_each_pair's_order": {"agree": 6, "disagree": 0}, "mean_difference": 3.4, "mean_absolute_difference_as_percent_of_the_mean_size": 3.3, "mean_absolute_difference_in_changes_between_members_as_percent_of_their_mean_size": 8.9}}}, {"quantity": "the saddle point's enthalpy over the separate reactants at 298 K, in kJ/mol", "methods_and_checks": ["Single points, in Gaussian bases, on PBE0-D3(BJ) structures, with shared vibrational and spin–orbit terms. CCSD(T) is in a triple-zeta basis, with MP2's correction to quadruple zeta. A member may never have been made. The check that follows covers only the members that are marked as within it. A check on 9 measured activation energies (of β-hydride elimination from alkyls of B, Al and Ga, and of the decay of SiH4, Si2H6 and GeH4) missed its marks, as only 5 gave a saddle in PBE0. With ωB97M-V added for such saddles, 9 of the same cases give one, and ωB97M-V is off by a mean of 10 kJ/mol (6.3%), and most on Si2H6, whose saddle lies under its products. Its changes between like molecules are 83% off, and too few are clear for a verdict."], "members": [{"member": "BCl2(NiPr2)", "ωB97M-V": 203.7, "PBE0-D3(BJ)": 199.3, "r²SCAN-D4": 192.6, "ωB97M(2)": 209.9, "CCSD(T)": 213.8}, {"member": "AlCl2(NiPr2)", "note": "In enthalpy the saddle lies below the separate products, so parting those takes more than this barrier.", "ωB97M-V": 123.8, "PBE0-D3(BJ)": 116.1, "r²SCAN-D4": 105.7, "ωB97M(2)": 127.5, "CCSD(T)": 129.3}, {"member": "GaCl2(NiPr2)", "ωB97M-V": 145.8, "PBE0-D3(BJ)": 141.2, "r²SCAN-D4": 130.5, "ωB97M(2)": 148.1, "CCSD(T)": 148.4}, {"member": "InCl2(NiPr2)", "ωB97M-V": 136.6, "PBE0-D3(BJ)": 133.8, "r²SCAN-D4": 123.1, "ωB97M(2)": 137.7, "CCSD(T)": 138.9}], "agreement": {"margin": 4.0, "all methods": {"on_each_member's_sign": {"agree": 4, "disagree": 0}, "on_each_pair's_order": {"agree": 6, "disagree": 0}}, "PBE0-D3(BJ) against ωB97M-V": {"on_each_member's_sign": {"agree": 4, "disagree": 0}, "on_each_pair's_order": {"agree": 6, "disagree": 0}, "mean_difference": -4.87, "mean_absolute_difference_as_percent_of_the_mean_size": 3.2, "mean_absolute_difference_in_changes_between_members_as_percent_of_their_mean_size": 6.0}, "r²SCAN-D4 against ωB97M-V": {"on_each_member's_sign": {"agree": 4, "disagree": 0}, "on_each_pair's_order": {"agree": 6, "disagree": 0}, "mean_difference": -14.5, "mean_absolute_difference_as_percent_of_the_mean_size": 9.5, "mean_absolute_difference_in_changes_between_members_as_percent_of_their_mean_size": 9.2}, "ωB97M(2) against ωB97M-V": {"on_each_member's_sign": {"agree": 4, "disagree": 0}, "on_each_pair's_order": {"agree": 6, "disagree": 0}, "mean_difference": 3.32, "mean_absolute_difference_as_percent_of_the_mean_size": 2.2, "mean_absolute_difference_in_changes_between_members_as_percent_of_their_mean_size": 6.7}, "CCSD(T) against ωB97M-V": {"on_each_member's_sign": {"agree": 4, "disagree": 0}, "on_each_pair's_order": {"agree": 6, "disagree": 0}, "mean_difference": 5.13, "mean_absolute_difference_as_percent_of_the_mean_size": 3.4, "mean_absolute_difference_in_changes_between_members_as_percent_of_their_mean_size": 10.6}}}]}